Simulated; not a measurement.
{"formula": "Lu2Co3Si5", "space_group": "C2/c", "property": "magnetic moments under pressure", "method": {"name": "r²SCAN, from cells of slightly less and more volume with the shape and atoms relaxed, at 0 K", "program": "dft", "known_error": "In our tests of r²SCAN on three strongly magnetic metals, the net moment's fall with pressure was within 12% of the measured one in two of them, but three times too small in YFe₂, and in 29 crystals whose d ln m/d ln V was 1 or more, another meta-GGA found no magnetic order in half, and typically differed by a factor of two in the rest."}, "notes": ["The remaining notes are on the crystal's structure and ground state.", "r²SCAN can give a metal moments that are too large, or that the real one lacks, and can choose the wrong order."], "caution": "The crystal's structure or ground state is in some doubt; see the notes after the results.", "values": {"log_moment_slope_with_log_volume": 4.7, "hydrostatic_bulk_modulus_GPa": 155}, "structure": {"cell": {"a": 10.533, "b": 11.246, "c": 5.4, "beta": 118.3}, "sites": [["Lu", "8f", 0.2327, 0.1374, 0.2354], ["Co", "4e", 0, 0.5034, 0.25], ["Co", "8f", 0.098, 0.139, 0.6274], ["Si", "4e", 0, 0.0128, 0.25], ["Si", "4e", 0, 0.2712, 0.25], ["Si", "4e", 0, 0.7126, 0.25], ["Si", "8f", 0.1654, 0.402, 0.1668]], "relaxed_in": "r²SCAN", "starting_structure": "a calculated one from the Materials Project"}, "ground_state": {"method": "r²SCAN", "program": "dft", "energy_above_hull_meV_per_atom": 0, "magnetic_order": "ferromagnetic", "kind_of_order_is_decided_in_this_method": false}, "notes_on_the_results": {"notes": ["With 2% less and more volume (steps of 0.02 in ln V), and the shape and atoms relaxed, in the same magnetic order, the pressure changes by +3.24 and −2.96 GPa, which is a bulk modulus of 155 GPa. Each 1% of volume changes a by 0.31%, b by 0.30% and c by 0.40%, and the angles too.", "The integral of the spin density's size, which is 0.09 μB per atom, changes by −8.53% when squeezed and by +10.29% when stretched, so d ln m/d ln V is 4.70. The net moment changes by −0.045 and +0.056 μB per formula unit.", "The remaining notes are on the crystal's structure and ground state.", "The crystal's relaxation began in space group Ibam with 20 atoms in the primitive cell, and didn't keep that symmetry.", "The magnetic order is undecided, since an order that lay near or below parallel spins in rougher runs has no final run on this structure."]}, "run_times": {"this_property": ["r²SCAN relaxation in a fixed cell, 9 runs (40 atoms, 225 k-points, spin-polarised): from 3.4 min (2 steps) to 21 min (5 steps) on 16 vCPUs, summing to 90 min."]}}